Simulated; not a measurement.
{"formula": "MgZn2IrO6", "space_group": "R3", "property": "band gap", "method": {"name": "HSE06, without phonons or spin–orbit coupling", "program": "dft", "known_error": "In our one test on a magnet of a 4d or 5d metal HSE06's gap was about 2 eV wider than the measured one, and in 44 magnetic insulators of 3d metals it missed by 0.7 eV on average."}, "notes": ["Whether the gap is direct is judged in the zone of the magnetic cell, which is twice as large as the crystal's primitive cell and folds its bands.", "HSE06 with spin–orbit coupling isn't set up here for magnets.", "Spin–orbit coupling, which is left out, may change this gap.", "The remaining notes are on the crystal's structure and ground state.", "The magnetic orders were compared without spin–orbit coupling, which is strong on Ir, and can change which is lowest.", "r²SCAN can choose the wrong magnetic order, or give one to a crystal that really has none."], "caution": "Some of these results are doubtful; see the notes after them.", "structure": {"cell": {"a": 5.157, "c": 13.647}, "sites": [["Mg", "3a", 0, 0, 0], ["Zn", "3a", 0, 0, 0.2212], ["Zn", "3a", 0, 0, 0.718], ["Ir", "3a", 0, 0, 0.5046], ["O", "9b", 0.0148, 0.7121, 0.5932], ["O", "9b", 0.0348, 0.3361, 0.0973]], "relaxed_in": "r²SCAN", "starting_structure": "a calculated one from the Alexandria database"}, "values": {"band_gap_eV": 1.57, "gap_type": "indirect", "least_direct_gap_eV": 1.65, "band_gap_with_spin_orbit_eV": null}, "ground_state": {"method": "r²SCAN", "program": "dft", "energy_above_hull_meV_per_atom": 53, "band_gap_eV": 0.42, "band_gap_with_spin_orbit_eV": 0.31, "magnetic_order": "antiferromagnetic", "kind_of_order_is_decided_in_this_method": false}, "notes_on_the_results": {"notes": ["HSE06 can hold up moments and open a false gap in a compound of a 4d or 5d metal that is really a metal, as many ruthenates and molybdates are.", "The remaining notes are on the crystal's structure and ground state.", "The magnetic order is undecided, since the states that were compared may fill their orbitals differently."]}, "run_times": {"this_property": ["HSE06 single point with band energies (20 atoms, 32 k-points, bands at 2 k-points, spin-polarised): 1.8 min on 16 vCPUs (Intel Xeon)."]}}